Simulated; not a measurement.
{"formula": "RhZn5", "space_group": "Immm", "property": "optical response and colour of a metal", "method": {"name": "r²SCAN", "program": "dft", "known_error": "In our tests on 21 metals, its reflectance near 633 nm missed the measured one by 4 percentage points in the median, but by 19 to 28 in copper, TiN and AuAl₂, and in an earlier test by 38 in VN."}, "notes": ["The spectrum is that of independent particles, without local fields or spin–orbit coupling. The free electrons' damping isn't calculated, but taken as 0.1 eV. The transitions between bands are smeared by 0.1 eV, and their lifetimes, which would smooth peaks and dips, are left out.", "A reflectance is a flat surface's at normal incidence, and the colour is that of its mirror reflection in daylight. They and ε are means over polarisations. The film is free-standing and has that mean ε, and the sunlight is AM1.5G. The sphere is far smaller than the wavelength, and a value for a range is a mean over photon energy. The dip is the lowest clear local minimum from 390 to 750 nm, and its place is only rough.", "The lowest plasmon is taken as the first energy at which ε₁ rises through zero with an ε₂ under 2, or under 5 if that zero is sharp. The strongest peak of energy loss can lie far higher. Over 8 eV ε₁ often grazes zero, so the plasmon can be many eV wide, and another zero could have counted. Its energy hasn't been tested against measurement."], "values": {"unscreened_plasma_energy_of_free_electrons_eV": 5.29, "least_unscreened_plasma_energy_over_polarisations_eV": 4.12, "polarisation_of_plasmon_and_onset": "along a", "lowest_plasmon_eV": 13.83, "interband_onset_eV": null, "reflectance_percent": {"450 nm": 51, "550 nm": 48, "633 nm": 47, "650 nm": 47}, "permittivity_at_633_nm": {"ε1": 7.3, "ε2": 16}, "dip_in_reflectance": {"wavelength_nm": 690, "reflectance_percent": 46}, "interband_ε2": {"0.5 eV": 16, "0.75 eV": 26, "1 eV": 35, "1.25 eV": 19, "1.5 eV": 15, "2 eV": 16, "3 eV": 19, "5 eV": 10}, "colour_CIELAB": {"L*": 75, "a*": 0, "b*": -2, "C*": 2}, "sunlight_absorbed_by_an_opaque_piece_percent": 44, "daylight_through_a_10_nm_film_percent": 24, "width_of_hyperbolic_range_eV": 0.0, "absorption_of_a_small_sphere_in_water_um2_per_um3": {"400 to 700 nm": 11, "700 to 1350 nm": 6.6}, "mean_interband_ε2_from_800_to_2500_nm": 23}, "structure": {"cell": {"a": 4.205, "b": 5.232, "c": 7.395}, "sites": [["Rh", "2a", 0, 0, 0], ["Zn", "2d", 0.5, 0, 0.5], ["Zn", "8l", 0, 0.2507, 0.3351]], "relaxed_in": "r²SCAN", "starting_structure": "a calculated one from the Alexandria database"}, "ground_state": {"method": "r²SCAN", "program": "dft", "energy_above_hull_meV_per_atom": 30, "magnetic_order": "none"}, "notes_on_the_results": {"notes": ["The free electrons' plasma energy is 5.29 eV (6.4 along a, 5.1 along b and 4.1 along c). The plasmon is given for light polarised along a, where the crystal conducts best. That polarisation's ε₁ first rises through zero at 2.11 eV, but with an ε₂ of 14 that is too damped to count as a plasmon. The lowest zero that is sharp, or has little loss, is the plasmon at 13.83 eV.", "Up to 8 eV, the mean ε₂ of the transitions between bands has local peaks of 37 at 0.9 eV and 21 at 3.4 eV. For light polarised along a, the ε₂ of the transitions between bands is already over 1 at 0.3 eV, the lowest energy that is looked at, so no onset is given. A clear window, in which it stays under 1 just above the plasmon, is looked for only where the plasmon lies under 5 eV.", "At 633 nm, by axis, ε is −1.3 + 15i along a, 9.6 + 13i along b and 14 + 21i along c. Depending on the polarisation, it reflects 51% along a, 41% along b and 49% along c, a contrast of 10 points.", "The absorption of a small sphere of it in water has no strong, clear peak between 0.5 and 5 eV, but rises to 51 μm² per μm³ by 5 eV. The sphere's plasmon needs ε₁ near −3.5 and a small ε₂.", "From 1.21 eV to 2.10 eV, ε₁ is negative for one polarisation and positive for another, and that is the widest of several such stretches. But to count as hyperbolic it has to be larger in size than ε₂ in both, and no such range is 0.05 eV wide. Within that stretch it comes nearest at 1.58 eV, where ε is −5.8 + 16i along a, 2.5 + 11i along b and 6.8 + 18i along c."]}, "run_times": {"this_property": ["r²SCAN single point with independent-particle optics (6 atoms, 700 k-points, 350-point k-mesh for the optics, 70 bands, k·p interpolation between the k-points): 48 s on 4 vCPUs (AMD EPYC)."]}}